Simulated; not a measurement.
{"formula": "La6GeAs2Se3", "space_group": "C2/m", "property": "relaxed structure and formation energy", "method": {"name": "r²SCAN+rVV10", "program": "dft"}, "notes": ["A learned potential took the relaxation's first steps, and DFT finished it. No distortion of lower symmetry was looked for, except any that an order of spins or orbitals brings, so the crystal may be unstable against one.", "The hull is built from a list of measured and predicted phases of these elements, in the same method. Most of those were relaxed by a learned potential and then loosely by DFT, which in a few left the potential's cell as it was.", "The states at the Fermi level are averaged over about 0.1 eV.", "A label such as La1 counts that element's sites, in the structure's order.", "Our list of phases has no other structure of this formula, so none was compared."], "structure": {"cell": {"a": 18.962, "b": 4.347, "c": 8.706, "beta": 103.35}, "sites": [["La", "4i", 0.1637, 0, 0.087], ["La", "4i", 0.1684, 0, 0.5783], ["La", "4i", 0.4984, 0, 0.7565], ["Ge", "2a", 0, 0, 0], ["As", "4i", 0.3325, 0, 0.6652], ["Se", "2c", 0, 0, 0.5], ["Se", "4i", 0.3326, 0, 0.1675]], "relaxed_in": "r²SCAN+rVV10", "before_relaxation": {"source": "a calculated one from the Alexandria database", "space_group": "C2/m", "cell": {"a": 19.035, "b": 4.369, "c": 8.722, "beta": 103.28}, "sites": [["La", "4i", 0.164, 0, 0.0869], ["La", "4i", 0.1684, 0, 0.5785], ["La", "4i", 0.4985, 0, 0.7559], ["Ge", "2a", 0, 0, 0], ["As", "4i", 0.3326, 0, 0.6653], ["Se", "2c", 0, 0, 0.5], ["Se", "4i", 0.3327, 0, 0.1675]]}}, "values": {"formation_energy_eV_per_atom": -1.977, "energy_above_hull_meV_per_atom": 6, "cohesive_energy_eV_per_atom": 5.62, "band_gap_eV": 0.0, "states_at_fermi_level_per_eV_per_atom": 0.33, "unenhanced_sommerfeld_coefficient_mJ_per_K2_per_mol_of_atoms": 0.78, "density_g_per_cm3": 6.15, "volume_Å3_per_atom": 29.1, "magnetic_order": "none", "dimensions_of_bonding": 3, "is_polar": false, "nearest_neighbours_Å": {"La–Ge": 3.02, "La–As": 3.03, "La–Se": 3.11}, "neighbours": {"La1": "1 Ge at 3.02 Å, 2 As at 3.05 Å and 3 Se at 3.12 Å", "La2": "3 As at 3.03 Å and 3 Se at 3.11 Å [LaAs₃Se₃ octahedron]", "La3": "2 Ge at 3.03 Å, 1 As at 3.06 Å and 3 Se at 3.12 Å", "Ge": "6 La (2 at 3.02 and 4 at 3.03 Å) [octahedron]", "As": "6 La (3 at 3.03, 2 at 3.05 and 1 at 3.06 Å)", "Se1 and Se2": "6 La at 3.11 to 3.12 Å"}, "lowest_mixture_of_other_formulas": [{"formula": "La3As2Se", "space_group": "Immm", "share_of_atoms": 0.5, "formation_energy_eV_per_atom": -2.037, "structure_is_from": "Alexandria"}, {"formula": "La3GeSe2", "space_group": "Immm", "share_of_atoms": 0.5, "formation_energy_eV_per_atom": -1.928, "structure_is_from": "OQMD"}], "energy_above_that_mixture_meV_per_atom": 6}, "notes_on_the_results": {"notes": ["Through its 2 As and 3 Se, La1 shares edges with 8 La, and corners with 9 La (La–As/Se–La 88 to 179°). Through its 3 As and 3 Se, La2 shares edges with 12 La, and corners with 6 La (La–As/Se–La 179 to 180°). Through its 1 As and 3 Se, La3 shares edges with 5 La, and corners with 10 La (La–As/Se–La 88 to 180°). That count leaves out Ge.", "The formation energy is relative to double hcp La, diamond Ge, grey As and trigonal Se.", "No lower state came from starting with parallel spins."], "on_the_method": {"known_error": "On compounds with a large volume per atom in our tests, it missed measured formation enthalpies by 0.06 eV per atom and volumes by 1.7% on average. Its competing phases and elements may have used any of our builds. Put on one zero, their energies agreed within 0.13 meV per atom in nine of ten, but about one magnetic run in fifty ended in another state."}}, "run_times": {"relaxation_and_ground_state": ["The learned potential PET-MAD, first guess at the structure, which DFT may not use (12 atoms): 16 s on 4 vCPUs (AMD EPYC).", "r²SCAN+rVV10 single point (12 atoms, 36 k-points, spin-polarised): 31 s on 4 vCPUs (AMD EPYC).", "r²SCAN+rVV10 single point, 4 runs (12 atoms): from 9 s (96 k-points, spin-polarised, light settings) to 22 s (288 k-points) on 16 vCPUs (AMD EPYC), summing to 52 s.", "r²SCAN+rVV10 relaxation (12 atoms, 135 k-points, 5 steps): 20 s on 16 vCPUs (AMD EPYC).", "r²SCAN+rVV10 single point with band energies (12 atoms, 135 k-points, bands at 196 k-points): 29 s on 16 vCPUs (AMD EPYC).", "Together these used 30 vCPU-minutes."]}}